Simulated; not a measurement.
{"formula": "AlICl6", "space_group": "P2_1", "property": "point defect", "of": {"defect": "interstitial Li"}, "method": {"name": "DD-RSH-CAM supercell at one k-point, with the atoms held where r²SCAN+rVV10 left them after a search in PBEsol, and corrected for its size", "program": "VASP 6.6.1, with our DFT code for the band gap and the permittivities, and pydefect 0.10.1 for the correction", "known_error": "This sort of defect wasn't checked systematically, but donors' levels deeper than 0.1 eV were 0.4 eV from measured ones on average, and anion vacancies' 0.2 eV."}, "notes": ["Charges from +1 to −1 were calculated, in a supercell of 48 atoms whose images lie 9.8 Å apart. There, at one k-point, VASP relaxed six defect structures with PBEsol, and then, with r²SCAN+rVV10, the best at each charge that the defect held. A relaxation stops, often at its first step in the second functional, once it is predicted to gain under 4 meV more in the first or 8 meV in the second, and that gain is counted. One that runs out of steps may have up to 50 meV left. The size correction (after Kumagai and Oba) uses a static permittivity of 4.1 to 7.1 by axis.", "The study in r²SCAN has these doubts. A charge more negative than 0 would be unusual for this defect, and isn't counted. Its last electrons may be trapped on the host's atoms beside it. Whether a charge more negative than +1 is stable isn't known, since that turns on an energy that this method can't give. The hybrid ran only on its structures, so a level beside a charge of −1 isn't settled here either.", "Only a few of its possible places were calculated, so a lower one may have been missed. Only the nearest neighbours are listed, so longer bonds may be left out.", "The remaining notes are on the crystal's structure and ground state.", "The gap of a halide in r²SCAN+rVV10 is typically 25 to 35% too narrow, by our tests.", "With spin–orbit coupling a gap in r²SCAN+rVV10 is usually too narrow, so it needn't be nearer the real one than the gap without."], "caution": "Some of these results are doubtful; see the notes after them.", "structure": {"cell": {"a": 6.052, "b": 10.849, "c": 6.981, "beta": 97.88}, "sites": [["Al", "2a", 0.0867, 0, 0.0215], ["I", "2a", 0.4856, 0.3422, 0.3062], ["Cl", "2a", 0.1888, 0.1272, 0.8224], ["Cl", "2a", 0.1932, 0.8138, 0.9521], ["Cl", "2a", 0.1998, 0.04, 0.315], ["Cl", "2a", 0.2005, 0.3868, 0.4915], ["Cl", "2a", 0.2778, 0.4924, 0.0007], ["Cl", "2a", 0.3053, 0.714, 0.4681]], "relaxed_in": "r²SCAN+rVV10", "starting_structure": "a measured one from the Crystallography Open Database"}, "values": {"host_band_gap_eV": 5.01, "stable_charges": [1], "further_charges_may_be_stable": true, "transition_levels": []}, "ground_state": {"method": "r²SCAN+rVV10", "program": "our DFT code", "energy_above_hull_meV_per_atom": 9, "magnetic_order": "none"}, "notes_on_the_results": {"notes": ["VASP then ran DD-RSH-CAM on three of the defect's structures and on the perfect cell, with the atoms held. Those are the states that were stable in r²SCAN or might become so, and the hybrid hasn't tested any other charge. The valence-band top is the perfect cell's highest level, moved by r²SCAN's step from its k-point to the true top, and the gap of 5.0 eV is DD-RSH-CAM's by our DFT code. These values leave out spin–orbit coupling, which narrows the ground state's gap by 0.12 eV. DD-RSH-CAM's share of exact exchange falls from 100% at short range to 30% at long range, which is the inverse of the crystal's electronic permittivity, and is half way between at 0.4 Å.", "As the Fermi level rises through the gap, the defect's charge seems to go from +1 to −1. (+1/−1) isn't settled, and came out 2.84 eV above the valence-band top and 2.17 eV below the conduction-band bottom. It takes more than one electron at once (negative U), and there the charge 0 lies 0.26 eV higher.", "Counting from the valence-band top, the study from r²SCAN+rVV10's energies, in HSE06's gap of 3.4 eV, has (+1/−1) at 1.89 eV. That puts (+1/−1) 1.53 eV below HSE06's conduction-band bottom. Not all of that study's levels are settled.", "At a charge of +1, it has 4 Cl at 2.38 to 2.43 Å. At a charge of −1, it has 4 Cl at 2.38 to 2.64 Å and 1 I at 2.73 Å, and one I atom has moved 1.5 Å away from it.", "At a charge of −1, DD-RSH-CAM leaves a force of 0.8 eV/Å, net of any in the perfect cell, on an atom, so that state might gain up to some tenths of an eV by relaxing."]}, "run_times": {"this_property": ["Our DFT code, r²SCAN DFPT permittivity and Born charges with their ground state (16 atoms, 40 k-points, 192-point k-mesh for the field's response in a reduced basis): 2.4 min on 16 vCPUs (AMD EPYC).", "Our DFT code, RPA@r²SCAN dielectric matrix at one q-point with its ground state (16 atoms, 2 k-points, 1,894 empty bands, 150 eV screening cutoff): 2.3 min on 16 vCPUs (AMD EPYC).", "Our DFT code, DD-RSH-CAM single point (16 atoms, 24 k-points): 2.2 min on 16 vCPUs (AMD EPYC).", "Our DFT code, DD-RSH-CAM's screened stand-in single point with band energies (16 atoms, 24 k-points, bands at 3 k-points): 2.3 min on 16 vCPUs (AMD EPYC).", "Our DFT code, r²SCAN single point (16 atoms, 24 k-points): 13 s on 4 vCPUs (Intel Xeon).", "Our DFT code, r²SCAN single point (16 atoms, 90 k-points): 26 s on 16 vCPUs (Intel Xeon).", "Our DFT code, r²SCAN single point with band energies (16 atoms, 24 k-points, bands at 79 k-points): 21 s on 16 vCPUs (Intel Xeon).", "Our DFT code, r²SCAN single point with band energies, 2 runs (16 atoms): 25 s (48 k-points, bands at 4 k-points) and 28 s (24 k-points, bands at 15 k-points) on 4 vCPUs (Intel Xeon).", "Our DFT code, HSE06 single point with band energies (16 atoms, 24 k-points, bands at 3 k-points): 2.2 min on 16 vCPUs (Intel Xeon).", "Our DFT code, r²SCAN DFPT Γ-point phonons, permittivity and Born charges with their ground state (16 atoms, 40 k-points, 192-point k-mesh for the field's response in a reduced basis): 22 min on 16 vCPUs (Intel Xeon).", "pydefect, finite-size charge corrections, 8 runs: 2 to 3 s each on 4 vCPUs (AMD EPYC), summing to 22 s.", "Its runs, timed or not, include those on the perfect crystal, and the semilocal search for the defect's structures."]}}